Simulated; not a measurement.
{"formula": "Bi4O4ICl3", "space_group": "P4mm", "property": "relaxed structure and formation energy", "method": {"name": "r²SCAN+rVV10", "program": "dft", "known_error": "On layered crystals in our tests, it missed measured formation enthalpies by 0.08 eV per atom and volumes by 1.9% on average. Its competing phases and elements may have used any of our builds. Put on one zero, their energies agreed within 0.13 meV per atom in nine of ten, but about one magnetic run in fifty ended in another state."}, "notes": ["The values with spin–orbit coupling rest on a further run, with no atom moved. All the others leave it out. In our tests on four compounds of Pb, formation energies lay 0.12 eV per atom below measured enthalpies on average without the coupling, and 0.03 below with it.", "The hull is built from a list of measured and predicted phases of these elements, in the same method. Most of those were relaxed by a learned potential and then loosely by DFT, which in a few left the potential's cell as it was.", "Without spin–orbit coupling, which lowers free atoms of Tl, Pb, Bi and Po, the cohesive energy is too high.", "A label such as Bi1 counts that element's sites, in the structure's order.", "Our list of phases has no other structure of this formula, so none was compared.", "The gap in r²SCAN+rVV10 is typically 20 to 30% too narrow, by our tests.", "With spin–orbit coupling a gap in r²SCAN+rVV10 is usually too narrow, so it needn't be nearer the real one than the gap without."], "caution": "Some of these results are doubtful; see the notes after them.", "structure": {"cell": {"a": 3.911, "c": 15.735}, "sites": [["Bi", "1a", 0, 0, 0], ["Bi", "1a", 0, 0, 0.4646], ["Bi", "1b", 0.5, 0.5, 0.1581], ["Bi", "1b", 0.5, 0.5, 0.6232], ["O", "2c", 0.5, 0, 0.0791], ["O", "2c", 0.5, 0, 0.5439], ["I", "1a", 0, 0, 0.742], ["Cl", "1a", 0, 0, 0.2423], ["Cl", "1b", 0.5, 0.5, 0.3805], ["Cl", "1b", 0.5, 0.5, 0.9151]], "relaxed_in": "r²SCAN+rVV10", "before_relaxation": {"source": "a calculated one, made by putting other elements into a structure from the Materials Project or the Crystallography Open Database and relaxing it with the learned potential PET-OMat", "space_group": "P4mm", "cell": {"a": 3.937, "c": 17.08}, "sites": [["Bi", "1a", 0, 0, 0], ["Bi", "1a", 0, 0, 0.4513], ["Bi", "1b", 0.5, 0.5, 0.1484], ["Bi", "1b", 0.5, 0.5, 0.6004], ["O", "2c", 0.5, 0, 0.0738], ["O", "2c", 0.5, 0, 0.5256], ["I", "1a", 0, 0, 0.7124], ["Cl", "1a", 0, 0, 0.2276], ["Cl", "1b", 0.5, 0.5, 0.3711], ["Cl", "1b", 0.5, 0.5, 0.9174]]}}, "values": {"formation_energy_eV_per_atom": -1.396, "energy_above_hull_meV_per_atom": 7, "cohesive_energy_eV_per_atom": 3.64, "band_gap_eV": 1.94, "gap_is_direct": false, "least_direct_gap_eV": 2.49, "density_g_per_cm3": 7.82, "volume_Å3_per_atom": 20.06, "magnetic_order": "none", "formation_energy_with_spin_orbit_eV_per_atom": -1.238, "band_gap_with_spin_orbit_eV": 1.52, "least_direct_gap_with_spin_orbit_eV": 1.82, "dimensions_of_bonding": 2, "is_polar": true, "nearest_neighbours_Å": {"Bi–O": 2.32, "Bi–Cl": 3.07, "Bi–I": 3.34}, "neighbours": {"Bi1": "4 O at 2.32 Å and 4 Cl at 3.07 Å", "Bi2 and Bi3": "4 O at 2.32 Å and 5 Cl (4 at 3.07 and 1 at 3.50 Å) [more Cl from 3.82 Å]", "Bi4": "4 O at 2.32 Å and 4 I at 3.34 Å [BiO₄I₄ square antiprism]", "O1 and O2": "4 Bi at 2.32 Å", "I": "4 Bi at 3.34 Å", "Cl1 and Cl2": "5 Bi (4 at 3.07 and 1 at 3.50 Å)", "Cl3": "4 Bi at 3.07 Å"}, "shortest_distances_of_other_pairs_Å": {"Bi–Bi": 3.72}, "lowest_mixture_of_other_formulas": [{"formula": "BiOCl", "space_group": "P4/nmm", "share_of_atoms": 0.75, "formation_energy_eV_per_atom": -1.504, "structure_is_from": "the Materials Project"}, {"formula": "BiOI", "space_group": "P4/nmm", "share_of_atoms": 0.25, "formation_energy_eV_per_atom": -1.098, "structure_is_from": "the Materials Project"}], "energy_above_that_mixture_meV_per_atom": 7}, "measured": ["Measured on Bi4Cl3IO4 (alloy, P4/nmm): band gap 2.24 eV (optical absorption edge)."], "notes_on_the_results": {"notes": ["DFT reaches this structure both by itself and after a learned potential has taken the relaxation's first steps. No distortion of lower symmetry was looked for, except any that an order of spins or orbitals brings, so the crystal may be unstable against one.", "The crystal's relaxation moved far from the starting structure.", "Through its 4 O and 4 Cl, Bi1 shares faces with 4 Bi, edges with 4 Bi, and corners with 4 Bi. Through their 4 O and 5 Cl, Bi2 and Bi3 each share faces with 4 Bi, edges with 8 Bi, and corners with 4 Bi. Through its 4 O and 4 I, Bi4 shares faces with 4 Bi, edges with 4 Bi, and corners with 4 Bi.", "The strongest bonds, judged by their lengths, form layers, and the shortest contact between those is Bi–Cl at 3.50 Å.", "The formation energy is relative to rhombohedral Bi, O₂ molecules, solid I₂ and Cl₂ molecules.", "No moments survive from a start with parallel spins.", "The band gap is indirect, from X to Γ. The least direct gap lies at Γ."]}, "run_times": {"relaxation_and_ground_state": ["The learned potential PET-MAD, first guess at the structure, which DFT may not use (12 atoms): 14 s on 4 vCPUs (AMD EPYC).", "r²SCAN+rVV10 single point, 3 runs (12 atoms, 32 k-points): from 12 s to 14 s (spin-polarised) on 4 vCPUs (AMD EPYC), summing to 39 s.", "r²SCAN+rVV10 relaxation, 3 runs (12 atoms, 32 k-points): from 11 s (3 steps) to 19 s (6 steps) on 4 vCPUs (AMD EPYC), summing to 47 s.", "r²SCAN+rVV10 relaxation (12 atoms, 196 k-points, 2 steps): 8 s on 16 vCPUs (AMD EPYC).", "r²SCAN+rVV10 single point with band energies, 2 runs (12 atoms, 32 k-points): 8 s (bands at 7 k-points) and 18 s (bands at 41 k-points) on 4 vCPUs.", "r²SCAN+rVV10+SOC single point with band energies, 2 runs (12 atoms, 32 k-points): 11 s (with a search for the band edges over many further k-points) and 13 s (bands at 12 k-points) on 16 vCPUs (AMD EPYC).", "Together these used 17 vCPU-minutes."]}}